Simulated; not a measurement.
{"formula": "CuAlCl4", "space_group": "P-42c", "property": "point defect", "of": {"defect": "Ti on Al's site"}, "method": {"name": "r²SCAN supercell at one k-point, searched from several starting structures in PBEsol, corrected for its size, and set against HSE06's band edges", "program": "VASP 6.6.1, with our DFT code for the band edges and the permittivity, and pydefect 0.10.1 for the correction"}, "notes": ["Charges from +1 to −3 were calculated, in a supercell of 48 atoms whose images lie 10.9 Å apart. There, at one mean-value k-point, away from Γ, VASP relaxed 21 defect structures with PBEsol, and then, with r²SCAN, the best at each charge that the defect held. A relaxation stops, often at its first step in the second functional, once it is predicted to gain under 4 meV more in the first or 8 meV in the second, and that gain is counted. One that runs out of steps may have up to 50 meV left. The size correction (after Kumagai and Oba) uses a static permittivity of 4.1 to 5.4 by axis.", "Each charge's spin was chosen at a k-point that splits degenerate levels, and in PBEsol unless another came close there, so a higher one may be the true one. Only the nearest neighbours are listed, so longer bonds may be left out.", "The remaining notes are on the crystal's structure and ground state.", "r²SCAN puts Cu's and Ag's filled d levels too high, so such a compound's gap is typically 1 to 2 eV too narrow, and can close."], "caution": "Some of these results are doubtful; see the notes after them.", "structure": {"cell": {"a": 5.432, "c": 10.016}, "sites": [["Cu", "2e", 0, 0, 0], ["Al", "2b", 0.5, 0, 0.25], ["Cl", "8n", 0.2329, 0.2711, 0.6278]], "relaxed_in": "r²SCAN", "starting_structure": "a calculated one from the Materials Project"}, "values": {"stable_charges": null, "transition_levels": null, "formation_energy_with_fermi_level_at_valence_band_top_eV": null, "formation_energy_with_fermi_level_in_mid_gap_eV": null}, "ground_state": {"method": "r²SCAN", "program": "our DFT code", "energy_above_hull_meV_per_atom": 0, "magnetic_order": "none"}, "notes_on_the_results": {"notes": ["The band edges are HSE06's, by our DFT code, 4.5 eV apart. Aligned by the mean electrostatic potential, HSE06's valence-band top lies 1.21 eV below r²SCAN's, and its conduction-band bottom 0.23 eV above r²SCAN's, whose gap is 3.05 eV with the supercell's settings. Unless it is said below, a deep level stays put while those edges move, so its depth changes by that edge's shift.", "The defect's levels aren't settled, since at a charge of −3 the whole cell rearranged. Started from the same rearrangement, the perfect supercell gains nothing that matters in PBEsol, so the rearrangement is the defect's own, and reaches too far for this cell.", "The study goes on without counting those runs of the defect, so none of the numbers below is settled. As the Fermi level rises through the gap, the defect's charge goes from +1 to 0, then −1, then −2. (+1/0) lies 1.38 eV above the valence-band top and 3.11 eV below the conduction-band bottom. (0/−1) lies 3.31 eV above the valence-band top and 1.18 eV below the conduction-band bottom. (−1/−2) lies 4.45 eV above the valence-band top and 0.04 eV below the conduction-band bottom. A missing state could only deepen the donor level.", "At a charge of +1, it has 4 Cl at 2.23 Å, where Al had 4 Cl at 2.16 Å. At a charge of 0, with one unpaired electron and 95% of the atoms' spin on one Ti, it has 4 Cl at 2.29 Å, where Al had 4 Cl at 2.16 Å. At a charge of −1, with two unpaired electrons and 98% of the atoms' spin on one Ti, it has 4 Cl at 2.42 Å, where Al had 4 Cl at 2.16 Å. At a charge of −2, with one unpaired electron and 91% of the atoms' spin on one Ti, it has 4 Cl at 2.32 to 2.45 Å and 1 Cu at 2.60 Å, where Al had 4 Cl at 2.16 Å, and lies 0.5 Å off the site, and one Cu atom has moved 2.0 Å off its site.", "Formation energy, not settled: 0.97 eV with the Fermi level in mid-gap (−0.41 eV at the valence-band top and −0.24 eV at the conduction-band bottom), under the conditions of growth that favour the defect most, with chemical potentials, counted from the elements at 0 K, of −4.35 eV for Ti and −3.54 eV for Al, in equilibrium with elemental Cu and solid TiCl₄ from the Materials Project. Where the energy is below zero, the defect would form until it had moved the Fermi level.", "At a charge of +1 the defect can capture an electron from the conduction-band bottom, which frees 3.11 eV. Its luminescence isn't settled, since its levels aren't, so these numbers are only for information. The atoms then move, by 1.4 amu^½ Å in mass-weighted distance, and give 0.32 eV to phonons, so the emission peaks at 2.79 eV. Of that relaxation, 0.21 eV is the correction for the cell's size, mostly for the ions' polarisation beyond it. The motion and its forces are only those within the cell. By the forces that set off that motion, the phonons' mean energy is 37 meV, and so the Huang–Rhys factor is 8.6. That makes the band 0.25 eV wide at half its height in the cold, and 0.33 eV at 300 K. The two states' parabolas cross 6.1 eV up, which is the classical barrier to capture without light. Any error in HSE06's gap passes into these energies.", "At a charge of −3 at least one starting structure didn't settle, or rearranged the whole cell, and is left out. Where Ti has a partly filled d or f shell, its levels are less sure, since r²SCAN misplaces such a shell. That near the conduction-band bottom, and at so high a charge, (−1/−2) may not lie in the gap at all, given the error of the correction for the cell's size.", "These further numbers aren't settled. Another state at a charge of −3 isn't counted, since the whole cell rearranged. If it is counted, then by r²SCAN's own states, at +1, 0, −1, −2 and −3, the uncounted state at a charge of −3 misses being stable by 0.45 eV."], "on_the_method": {"known_error": "Twenty donors' levels were 0.15 eV from measured ones on average, but the seven deeper than 0.1 eV were 0.4 off and the worst 1.4; formation energies were 0.5 eV off for Schottky and Frenkel pairs, nearly all in halides, and a like calculation of neutral oxygen vacancies was 0.8 eV off."}}, "run_times": {"this_property": ["Our DFT code, r²SCAN single point (12 atoms, 36 k-points): 6 s on 4 vCPUs (Intel Xeon 6975P-C).", "Our DFT code, HSE06 single point with band energies (12 atoms, 18 k-points, bands at 1 k-point): 29 s on 16 vCPUs (AMD EPYC).", "Our DFT code, r²SCAN single point with band energies (12 atoms, 64 k-points, bands at 4 k-points): 13 s on 4 vCPUs (AMD EPYC).", "Our DFT code, r²SCAN DFPT Γ-point phonons, permittivity and Born charges with their ground state (12 atoms, 36 k-points, further k-points of its own for the field's response): 62 s on 4 vCPUs (Intel Xeon 6975P-C).", "pydefect, finite-size charge corrections, 27 runs: 2 to 4 s each on 4 vCPUs, summing to 79 s.", "Its runs, timed or not, include those on the perfect crystal, and any on an element, but not those behind its hull of competing phases."]}}